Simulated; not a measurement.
{"formula": "C4H17MnN3O10S", "space_group": "P-1", "property": "relaxed structure and formation energy", "method": {"name": "r²SCAN+U+rVV10 (U = 1.7 eV on Mn)", "program": "dft", "known_error": "On molecular and organic crystals with hydrogen in our tests, none with a Hubbard U, it put 14 formation energies 0.1 eV per atom below their measured enthalpies, and made volumes 5% too small, on average. Its competing phases and elements may have used any of our builds. Put on one zero, their energies agreed within 0.13 meV per atom in nine of ten, but about one magnetic run in fifty ended in another state."}, "notes": ["The hull is built from a list of measured and predicted phases of these elements, in the same method. Most of those were relaxed by a learned potential and then loosely by DFT, which in a few left the potential's cell as it was.", "The energies of the metals with a U, and of O₂, F₂ and Cl₂, each have a shift that is fitted to measured formation enthalpies.", "The formation energy leaves out zero-point energy, which matters with so much hydrogen, and in our tests those of compounds rich in N–H bonds lay 0.06 to 0.19 eV per atom below their measured enthalpies.", "An organic compound can lie far above the hull and still keep, since its bonds change only over high barriers.", "The groups are judged by their atoms' distances, and leave out bonds to metals.", "A label such as N1 counts that element's sites, in the structure's order.", "Our list of phases has no other structure of this formula, so none was compared.", "In our tests on oxides of divalent Mn or Ni, the gap in r²SCAN with a U was mostly too narrow, by up to 1.8 eV.", "r²SCAN+U+rVV10 can choose the wrong magnetic order, or give one to a crystal that really has none."], "caution": "Some of these results are doubtful; see the notes after them.", "structure": {"cell": {"a": 6.518, "b": 8.409, "c": 12.877, "alpha": 76.02, "beta": 78.75, "gamma": 79.81}, "sites": [["N", "2i", 0.1655, 0.2346, 0.5011], ["N", "2i", 0.2181, 0.8446, 0.6931], ["N", "2i", 0.289, 0.9, 0.5054], ["H", "2i", 0.0741, 0.3286, 0.9266], ["H", "2i", 0.095, 0.5422, 0.27], ["H", "2i", 0.1008, 0.1706, 0.6679], ["H", "2i", 0.1621, 0.6676, 0.0855], ["H", "2i", 0.1526, 0.4747, 0.6908], ["H", "2i", 0.1772, 0.8862, 0.7627], ["H", "2i", 0.2186, 0.1141, 0.1271], ["H", "2i", 0.2492, 0.9213, 0.162], ["H", "2i", 0.2432, 0.2707, 0.3331], ["H", "2i", 0.2856, 0.7256, 0.6954], ["H", "2i", 0.3091, 0.7009, 0.4839], ["H", "2i", 0.3489, 0.9664, 0.3387], ["H", "2i", 0.3723, 0.0766, 0.855], ["H", "2i", 0.3646, 0.3227, 0.019], ["H", "2i", 0.3757, 0.3572, 0.1307], ["H", "2i", 0.4164, 0.5623, 0.4159], ["H", "2i", 0.4041, 0.8839, 0.899], ["Mn", "1a", 0, 0, 0], ["Mn", "1g", 0, 0.5, 0.5], ["C", "2i", 0.1595, 0.1253, 0.5941], ["C", "2i", 0.2241, 0.9542, 0.5982], ["C", "2i", 0.2371, 0.1801, 0.4087], ["C", "2i", 0.2959, 0.0132, 0.4125], ["O", "2i", 0.0233, 0.4559, 0.6704], ["O", "2i", 0.0479, 0.7323, 0.048], ["O", "2i", 0.1475, 0.0165, 0.1362], ["O", "2i", 0.2949, 0.5938, 0.4679], ["O", "2i", 0.2955, 0.9819, 0.8884], ["O", "2i", 0.3068, 0.4129, 0.8948], ["O", "2i", 0.3325, 0.5402, 0.1773], ["O", "2i", 0.3848, 0.2664, 0.0936], ["O", "2i", 0.4114, 0.4986, 0.7017], ["O", "2i", 0.4594, 0.7772, 0.2061], ["S", "2i", 0.4802, 0.3974, 0.8032]], "relaxed_in": "r²SCAN+U+rVV10 (U = 1.7 eV on Mn)", "before_relaxation": {"source": "a measured one from the Crystallography Open Database", "space_group": "P-1", "cell": {"a": 6.624, "b": 8.464, "c": 13.272, "alpha": 75.65, "beta": 78.36, "gamma": 78.83}, "sites": [["N", "2i", 0.1637, 0.2311, 0.502], ["N", "2i", 0.219, 0.8413, 0.6896], ["N", "2i", 0.2902, 0.896, 0.507], ["H", "2i", 0.072, 0.306, 0.926], ["H", "2i", 0.081, 0.528, 0.286], ["H", "2i", 0.1101, 0.1553, 0.655], ["H", "2i", 0.126, 0.66, 0.089], ["H", "2i", 0.135, 0.467, 0.683], ["H", "2i", 0.169, 0.871, 0.748], ["H", "2i", 0.195, 0.114, 0.124], ["H", "2i", 0.247, 0.946, 0.141], ["H", "2i", 0.2478, 0.2509, 0.3479], ["H", "2i", 0.262, 0.7387, 0.692], ["H", "2i", 0.285, 0.683, 0.479], ["H", "2i", 0.3468, 0.9763, 0.3534], ["H", "2i", 0.357, 0.056, 0.866], ["H", "2i", 0.359, 0.33, 0.0302], ["H", "2i", 0.376, 0.352, 0.127], ["H", "2i", 0.386, 0.552, 0.419], ["H", "2i", 0.391, 0.892, 0.901], ["Mn", "1a", 0, 0, 0], ["Mn", "1g", 0, 0.5, 0.5], ["C", "2i", 0.1586, 0.12, 0.5922], ["C", "2i", 0.224, 0.9504, 0.5961], ["C", "2i", 0.2377, 0.1762, 0.4126], ["C", "2i", 0.2981, 0.0108, 0.4164], ["O", "2i", 0.0209, 0.4617, 0.6653], ["O", "2i", 0.04, 0.7353, 0.0577], ["O", "2i", 0.148, 0.0252, 0.1293], ["O", "2i", 0.2916, 0.589, 0.4642], ["O", "2i", 0.2937, 0.9732, 0.8939], ["O", "2i", 0.3121, 0.4084, 0.8914], ["O", "2i", 0.3356, 0.5499, 0.1834], ["O", "2i", 0.3811, 0.28, 0.0919], ["O", "2i", 0.4091, 0.4828, 0.7044], ["O", "2i", 0.4614, 0.7871, 0.2022], ["S", "2i", 0.4799, 0.3875, 0.8028]]}}, "values": {"formation_energy_eV_per_atom": -0.868, "energy_above_hull_meV_per_atom": 101, "band_gap_eV": 2.24, "gap_is_direct": false, "least_direct_gap_eV": 2.27, "density_g_per_cm3": 1.77, "volume_Å3_per_atom": 9.24, "magnetic_order": "ferromagnetic", "kind_of_order_is_decided_in_this_method": false, "net_moment_μB_per_formula_unit": 5.0, "covalent_groups_of_non_metals_per_formula_unit": {"C4H5N3": 1, "H2O": 6, "SO4": 1}, "dimensions_of_bonding": 0, "is_polar": false, "nearest_neighbours_Å": {"H–O": 0.98, "N–H": 1.01, "H–C": 1.08, "N–C": 1.32, "O–S": 1.48, "Mn–O": 2.13}, "neighbours": {"N1": "2 C at 1.32 and 1.35 Å (118° apart) and 1 Mn at 2.30 Å", "N2": "2 H at 1.01 Å (120° apart) and 1 C at 1.34 Å", "N3": "2 C at 1.33 and 1.35 Å (118° apart)", "H1, H7, H8, H13, H14, H15 and H17": "1 O at 0.98 to 0.99 Å, facing 1 O at 1.68 to 1.75 Å (O–H···O 168 to 174°)", "H2, H4, H5 and H16": "1 O at 0.98 Å, facing 1 O at 1.76 to 1.82 Å (O–H···O 165 to 171°)", "H3, H9 and H12": "1 C at 1.08 to 1.09 Å", "H6": "1 N at 1.01 Å, facing 1 O at 2.28 Å (N–H···O 145°)", "H10": "1 N at 1.01 Å, facing 1 O at 1.93 Å (N–H···O 179°)", "H11": "1 O at 0.99 Å, facing 1 N at 1.74 Å (O–H···N 170°)", "Mn1": "6 O (4 at 2.17 and 2 at 2.20 Å) [MnO₆ octahedron, angles 85 to 95°]", "Mn2": "4 O (2 at 2.13 and 2 at 2.17 Å) and 2 N at 2.30 Å [MnO₄N₂ octahedron, angles 87 to 93°]", "C1, C3 and C4": "1 H at 1.08 to 1.09 Å, 1 N at 1.32 to 1.35 Å and 1 C at 1.38 to 1.42 Å (N–C–C 120 to 123°)", "C2": "2 N at 1.34 and 1.35 Å and 1 C at 1.42 Å", "O1, O2, O3, O4 and O5": "2 H at 0.98 to 0.99 Å (105 to 111° apart) and 1 Mn at 2.13 to 2.20 Å", "O6, O7, O9 and O10": "1 S at 1.48 to 1.50 Å", "O8": "2 H at 0.98 and 0.99 Å (104° apart)", "S": "4 O (3 at 1.48 and 1 at 1.50 Å)"}, "lowest_mixture_of_other_formulas": [{"formula": "NH4HCO3", "space_group": "Pccn", "share_of_atoms": 0.833, "formation_energy_eV_per_atom": -0.981, "structure_is_from": "the Materials Project"}, {"formula": "H2O", "space_group": "R-3", "share_of_atoms": 0.083, "formation_energy_eV_per_atom": -1.085, "structure_is_from": "the Materials Project"}, {"formula": "MnS", "space_group": "Fm-3m", "share_of_atoms": 0.056, "formation_energy_eV_per_atom": -1.107, "structure_is_from": "the Materials Project"}, {"formula": "C", "share_of_atoms": 0.028}], "energy_above_that_mixture_meV_per_atom": 101}, "measured": ["Measured at an unlisted temperature: a = 6.624 Å, b = 8.464 Å, c = 13.272 Å, α = 75.65°, β = 78.36° and γ = 78.83° (Huo et al., Acta Crystallographica E, 2009; COD 2224504). The relaxed volume is 4.7% smaller. In the measured cell, the relaxed fractional coordinates put every atom but H within 0.14 Å of its measured place, and every H within 0.31 Å. A measured place of H is often rough, above all where it was found with X-rays, which hardly see H and put it too near the atom that it is bonded to."], "notes_on_the_results": {"notes": ["DFT reaches this structure both by itself and after a learned potential has taken the relaxation's first steps. No distortion of lower symmetry was looked for, except any that an order of spins or orbitals brings, so the crystal may be unstable against one.", "The lowest orders that were compared lie within 1 meV per magnetic atom of each other, so in this method the crystal would order only below about 10 K, if at all, unless other pairs of spins couple more strongly.", "The strongest bonds, judged by their lengths, form separate MnC₈O₄N₆H₁₈, MnO₆H₁₂, SO₄ and H₂O groups, and the shortest contact between those is H–O at 1.68 Å. Between atoms other than H it is O–O at 2.66 Å.", "The formation energy is relative to N₂ molecules, H₂ molecules, Mn's fitted energy, graphite, O₂'s fitted energy and orthorhombic S₈.", "The magnetic order is undecided, since the lowest states are too close to rank with confidence.", "Occupations of the d shells' natural orbitals, out of 1 for each spin, with U = 1.7 eV on Mn: Mn1, majority 1.00 × 3, 0.99 × 2 and minority 0.08 × 2, 0.02 × 2, 0.01; Mn2, majority 1.00 × 3, 0.99 × 2 and minority 0.09, 0.08, 0.02 × 2, 0.01.", "The band gap runs from the top of the valence bands at the zone-boundary point k = (0.5, 0.5, 0.5) in the majority spin to the bottom of the conduction bands at the zone-boundary point k = (0.5, 0, 0) in the other. The least direct gap within one spin lies at the zone-boundary point k = (0.5, 0.5, 0.5). Here k is in the reciprocal axes of the conventional cell."]}, "run_times": {"relaxation_and_ground_state": ["The learned potential PET-OMat, first guess at the structure, which DFT may not use (72 atoms): 34 s on 4 vCPUs (AMD EPYC).", "r²SCAN+U+rVV10 single point, 19 runs (spin-polarised): from 9 s (72 atoms, 16 k-points, light settings) to 45 s (144 atoms, 12 k-points, light settings) on 16 vCPUs, summing to 8.0 min.", "r²SCAN+U+rVV10 relaxation, 5 runs (spin-polarised): from 41 s (72 atoms, 72 k-points, 2 steps) to 2.0 min (72 atoms, 18 k-points, 11 steps) on 16 vCPUs, summing to 7.0 min.", "r²SCAN+U+rVV10 single point with band energies, 2 runs (72 atoms, 72 k-points, spin-polarised): 68 s (bands at 75 k-points) and 2.7 min (bands at 47 k-points) on 16 vCPUs.", "Together these used 5.1 vCPU-hours."]}}